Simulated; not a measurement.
{"formula": "NaClF6", "space_group": "C2/m", "property": "relaxed structure and formation energy", "method": {"name": "r²SCAN", "program": "dft", "known_error": "On oxides and halides in our tests, it missed measured formation enthalpies by 0.07 eV per atom and volumes by 1% on average. Its competing phases and elements may have used any of our builds. Put on one zero, their energies agreed within 0.13 meV per atom in nine of ten, but about one magnetic run in fifty ended in another state."}, "notes": ["A learned potential took the relaxation's first steps, and DFT finished it. No distortion of lower symmetry was looked for, except any that an order of spins or orbitals brings, so the crystal may be unstable against one.", "The hull is built from a list of measured and predicted phases of these elements, in the same method. Most of those were relaxed by a learned potential and then loosely by DFT, which in a few left the potential's cell as it was.", "A label such as F1 counts that element's sites, in the structure's order.", "The formation energy is relative to bcc Na, Cl₂ molecules and F₂ molecules.", "Our list of phases has no other structure of this formula, so none was compared.", "The gap of a halide in r²SCAN is typically 25 to 35% too narrow, by our tests."], "structure": {"cell": {"a": 9.602, "b": 5.822, "c": 5.343, "beta": 128.36}, "sites": [["Na", "2a", 0, 0, 0], ["Cl", "2d", 0, 0.5, 0.5], ["F", "4i", 0.2812, 0, 0.1223], ["F", "8j", 0.0688, 0.2832, 0.3602]], "relaxed_in": "r²SCAN", "before_relaxation": {"source": "a calculated one, made by putting other elements into a structure from the Materials Project or the Crystallography Open Database and relaxing it with the learned potential PET-OMat", "space_group": "C2/m", "cell": {"a": 9.703, "b": 5.72, "c": 5.615, "beta": 125.2}, "sites": [["Na", "2a", 0, 0, 0], ["Cl", "2d", 0, 0.5, 0.5], ["F", "4i", 0.2898, 0, 0.1618], ["F", "8j", 0.0654, 0.2766, 0.3568]]}}, "values": {"formation_energy_eV_per_atom": -1.186, "energy_above_hull_meV_per_atom": 51, "cohesive_energy_eV_per_atom": 2.14, "band_gap_eV": 3.68, "gap_is_direct": false, "least_direct_gap_eV": 3.76, "density_g_per_cm3": 2.45, "volume_Å3_per_atom": 14.64, "magnetic_order": "none", "dimensions_of_bonding": 3, "is_polar": false, "nearest_neighbours_Å": {"Cl–F": 1.79, "Na–F": 2.3}, "neighbours": {"Na": "6 F (4 at 2.30 and 2 at 2.35 Å) [NaF₆ octahedron, angles 85 to 95°]", "Cl": "6 F (4 at 1.79 and 2 at 1.80 Å)", "F1": "1 Cl at 1.80 Å and 1 Na at 2.35 Å", "F2": "1 Cl at 1.79 Å and 1 Na at 2.30 Å"}, "lowest_mixture_of_other_formulas": [{"formula": "ClF5", "space_group": "Cmc2_1", "share_of_atoms": 0.75, "formation_energy_eV_per_atom": -0.665, "structure_is_from": "the Materials Project"}, {"formula": "NaF", "space_group": "Fm-3m", "share_of_atoms": 0.25, "formation_energy_eV_per_atom": -2.951, "structure_is_from": "the Materials Project"}], "energy_above_that_mixture_meV_per_atom": 51}, "notes_on_the_results": {"notes": ["Through its 6 F, Na shares corners with 6 Cl. Through its 6 F, Cl shares corners with 6 Na.", "No moments survive from a start with parallel spins.", "The band gap is indirect, from a point near k = (1, 0.47, −0.5) to the zone-boundary point k = (0, 0, 0.5). The least direct gap lies at the zone-boundary point k = (0, 0, 0.5). Here k is in the reciprocal axes of the conventional cell."]}, "run_times": {"relaxation_and_ground_state": ["r²SCAN single point, 2 runs (8 atoms): 4 s (72 k-points, spin-polarised) and 14 s (7×7×7 k-mesh) on 4 vCPUs (AMD EPYC).", "r²SCAN relaxation (8 atoms, 72 k-points, 8 steps): 7 s on 4 vCPUs (AMD EPYC).", "r²SCAN single point with band energies, 2 runs (8 atoms, 72 k-points): 8 s (bands at 141 k-points) and 11 s (bands at 23 k-points) on 4 vCPUs (AMD EPYC).", "Together these used 2.9 vCPU-minutes."]}}